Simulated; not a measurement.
{"formula": "GdYO2S", "space_group": "P3m1", "property": "magnetic ground state among collinear orders", "method": {"name": "r²SCAN", "program": "dft", "known_error": "On compounds whose moments are Gd's in our tests, it told rightly whether a magnet has a net moment or is an antiferromagnet in 74 of 88, and gave a net moment to 14 of the 68 antiferromagnets. Its competing phases and elements may have used any of our builds. Put on one zero, their energies agreed within 0.13 meV per atom in nine of ten, but about one magnetic run in fifty ended in another state."}, "notes": ["The moments are spins alone, and a site's is that within a sphere whose radius is about 0.4 of its atom's shortest bond.", "The gap in r²SCAN is typically 20 to 30% too narrow, by our tests.", "The nearest spins form triangles, whose three spins can't all be opposed. So a non-collinear order, which this search leaves out, may be lower."], "caution": "Some of these results are doubtful; see the notes after them.", "structure": {"cell": {"a": 3.824, "c": 6.634}, "sites": [["Gd", "1a", 0, 0, 0], ["Y", "1b", "1/3", "2/3", 0.4353], ["O", "1a", 0, 0, 0.3495], ["O", "1b", "1/3", "2/3", 0.0916], ["S", "1c", "2/3", "1/3", 0.7151]], "relaxed_in": "r²SCAN", "starting_structure": "a calculated one from the Open Quantum Materials Database"}, "values": {"magnetic_order": "antiferromagnetic", "kind_of_order_is_decided_in_this_method": true, "net_moment_μB_per_formula_unit": 0.0, "site_moments_μB": {"Gd": [6.85, -6.85]}, "list_of_orders": [{"order": "spins opposed in 2/3 of the Gd–Gd pairs at 3.82 Å and 3/4 at 6.63 Å", "energy_meV_per_magnetic_atom": -2.6}, {"order": "the ground state's order (spins opposed in 2/3 of the Gd–Gd pairs at 3.82 Å and half at 6.63 Å)", "energy_meV_per_magnetic_atom": -2.6}, {"order": "spins opposed in 2/3 of the Gd–Gd pairs at 3.82 Å and 1/4 at 6.63 Å", "energy_meV_per_magnetic_atom": -2.6}, {"order": "parallel spins", "energy_meV_per_magnetic_atom": 0}]}, "ground_state": {"method": "r²SCAN", "program": "dft", "energy_above_hull_meV_per_atom": 2}, "notes_on_the_results": {"notes": ["By their coarse meshes of k-points, the list's energies can be several meV off.", "Spins are opposed in 2/3 of the Gd–Gd pairs at 3.82 Å.", "This is the lowest state found from six collinear starts. The list's distances and energies, per Gd, are from rougher runs with fewer k-points, on the structure relaxed from parallel spins. With the full k-points, and relaxed only where that promised a gain, this state lies 2.6 meV per Gd below parallel spins. Relaxing this order promised next to no gain, so its structure is the one to which the parallel start relaxed. The list leaves out further states, from 0.0 up."]}}